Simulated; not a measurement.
{"formula": "LaCuTeS", "space_group": "R-3m", "property": "phonon spectrum", "method": {"name": "harmonic phonons by finite displacements in r²SCAN+rVV10", "program": "Our DFT code for the forces and phonopy 4.13 for the interpolation, with our own scripts for the force constants and sums", "known_error": "In our tests of r²SCAN, 11 of 136 crystals with a measured structure had an imaginary mode, and in 7 crystals whose lowest mode was at 20i to 73i cm⁻¹, VASP's lay within 9 cm⁻¹ of it."}, "notes": ["The force constants are from frozen waves at 4 distinct wavevectors, on a superlattice that is at least 9 Å across.", "The LO–TO splitting is from Born charges and ε∞ found by perturbation theory in our DFT code with r²SCAN.", "The optical frequencies at Γ are without the shift of the longitudinal modes.", "The zone's boundary is listed only where a wave doubles the cell.", "The dispersion's lines are in the reciprocal axes of the conventional cell, and run from Γ up to the wave that doubles the primitive cell. A point with * is interpolated, which is least sure for the lowest branches, and can make a real mode imaginary. At ζ = 0 the longitudinal modes have their shift for that direction. On a superlattice under 10 Å across, a low mode with * can be off by half or more, as one was in our test of HfVGe.", "A negative frequency is an imaginary one.", "Wavevectors q are in the reciprocal axes of the conventional cell.", "The values leave out spin–orbit coupling.", "The remaining notes are on the crystal's structure and ground state.", "r²SCAN+rVV10 puts Cu's and Ag's filled d levels too high, so such a compound's gap is typically 0.6 to 1.1 eV too narrow, and can close.", "With spin–orbit coupling a gap in r²SCAN+rVV10 is usually too narrow, so it needn't be nearer the real one than the gap without."], "caution": "Some of these results are doubtful; see the notes after them.", "structure": {"cell": {"a": 4.542, "c": 34.372}, "sites": [["La", "6c", 0, 0, 0.1103], ["Cu", "6c", 0, 0, 0.302], ["Te", "6c", 0, 0, 0.3807], ["S", "6c", 0, 0, 0.1968]], "relaxed_in": "r²SCAN+rVV10", "starting_structure": "a calculated one from the Alexandria database"}, "values": {"has_imaginary_modes": true, "most_imaginary_frequency_cm-1": -13, "most_imaginary_at": "q = (0, 0, 3/2)", "highest_frequency_cm-1": 301, "optical_frequencies_at_gamma_cm-1": [25, 25, 59, 63, 63, 78, 78, 92, 108, 110, 118, 118, 127, 127, 151, 229, 242, 248, 248, 278, 278], "highest_longitudinal_frequency_at_gamma_cm-1": 289, "frequencies_at_zone_boundary_cm-1": {"q = (0, 0, 3/2)": [-13, -13, 34, 34, 52, 53, 58, 58, 67, 79, 79, 110, 118, 118, 127, 127, 142, 142, 242, 248, 248, 274, 277, 277], "q = (1/2, 0, 1/2)": [42, 54, 56, 56, 63, 74, 74, 85, 87, 95, 115, 119, 121, 129, 130, 131, 138, 147, 202, 209, 238, 280, 288, 299], "q = (0, 1/2, 1)": [48, 48, 53, 56, 63, 75, 78, 86, 87, 96, 113, 119, 121, 128, 130, 131, 137, 150, 202, 209, 238, 280, 288, 299]}, "dispersion_cm-1": {"(ζ, 0, 0)": {"ζ = 0": [0, 0, 0, 25, 25, 59, 63, 65, 78, 78, 92, 108, 110, 118, 127, 127, 129, 151, 229, 242, 248, 278, 278, 289], "ζ = 3/8*": [41, 51, 53, 55, 60, 70, 80, 84, 84, 95, 109, 120, 121, 128, 129, 130, 137, 144, 202, 209, 239, 280, 288, 301], "ζ = 3/4*": [39, 42, 44, 51, 59, 63, 68, 80, 81, 92, 105, 111, 116, 119, 128, 130, 138, 142, 207, 215, 243, 279, 289, 299], "ζ = 1*": [-12, -12, 32, 32, 37, 58, 59, 59, 75, 78, 78, 110, 118, 118, 127, 127, 136, 147, 242, 248, 248, 274, 277, 277], "ζ = 9/8*": [18, 32, 38, 38, 49, 58, 58, 67, 77, 79, 92, 106, 118, 120, 127, 127, 135, 143, 224, 234, 247, 277, 280, 293], "ζ = 3/2": [48, 48, 53, 56, 63, 75, 78, 86, 87, 96, 113, 119, 121, 128, 130, 131, 137, 150, 202, 209, 238, 280, 288, 299]}, "(ζ, ζ, 0)": {"ζ = 0": [0, 0, 0, 25, 25, 59, 63, 65, 78, 78, 92, 108, 110, 118, 127, 127, 129, 151, 229, 242, 248, 278, 278, 289], "ζ = 1/6*": [43, 47, 52, 53, 58, 70, 74, 80, 85, 90, 106, 116, 117, 121, 128, 133, 134, 137, 204, 212, 245, 278, 290, 299], "ζ = 1/4*": [51, 54, 60, 61, 76, 77, 82, 83, 90, 105, 108, 119, 123, 125, 126, 130, 131, 140, 203, 204, 249, 279, 286, 296], "ζ = 1/3*": [56, 56, 60, 62, 79, 81, 87, 87, 97, 111, 113, 121, 122, 123, 125, 126, 130, 137, 202, 203, 254, 280, 281, 294], "ζ = 1/2": [48, 48, 53, 56, 63, 75, 78, 86, 87, 96, 113, 119, 121, 128, 130, 131, 137, 150, 202, 209, 238, 280, 288, 299]}, "(0, 0, ζ)": {"ζ = 0": [0, 0, 0, 25, 25, 59, 63, 63, 78, 78, 92, 108, 118, 118, 127, 127, 128, 151, 242, 248, 248, 274, 278, 278], "ζ = 3/8*": [-6, -6, 14, 26, 26, 59, 62, 62, 78, 78, 89, 108, 118, 118, 127, 127, 129, 150, 242, 248, 248, 274, 277, 277], "ζ = 3/4*": [-10, -10, 28, 30, 30, 58, 60, 60, 78, 78, 81, 109, 118, 118, 127, 127, 133, 149, 242, 248, 248, 274, 277, 277], "ζ = 9/8*": [-12, -12, 33, 33, 41, 57, 59, 59, 72, 78, 78, 110, 118, 118, 127, 127, 138, 146, 242, 248, 248, 274, 277, 277], "ζ = 3/2": [-13, -13, 34, 34, 52, 53, 58, 58, 67, 79, 79, 110, 118, 118, 127, 127, 142, 142, 242, 248, 248, 274, 277, 277]}}, "density_of_states": {"bin_width_cm-1": 20, "percent_of_modes": [0, 2, 15, 12, 11, 11, 20, 3, 0, 0, 7, 1, 4, 3, 9, 1], "percent_imaginary": 0.1}, "mean_frequency_cm-1": null, "zero_point_energy_meV_per_atom": null, "vibrational_entropy_J_per_K_mol_atoms": null, "isochoric_heat_capacity_J_per_K_mol_atoms": null}, "ground_state": {"method": "r²SCAN+rVV10", "program": "our DFT code", "energy_above_hull_meV_per_atom": 112, "magnetic_order": "none"}, "notes_on_the_results": {"notes": ["There are imaginary modes at 1 of the 4 wavevectors that were calculated. The lowest calculated mode is 13i cm⁻¹ at q = (0, 0, 3/2). It has 37% of its kinetic energy on Te, 30% on La and 26% on Cu, and moves the atoms mostly perpendicular to c. Cu moves furthest. So the crystal would probably distort at 0 K, unless zero-point motion prevents it. Heat can make such a structure stable, which harmonic phonons can't show.", "The sums over the modes don't count as values, since they need every mode to be real. With every imaginary mode taken as a real one of the same size, the sums over the zone give a mean frequency of 133 cm⁻¹, a zero-point energy of 24.7 meV per atom, and at 298 K an entropy of 40.8 and a heat capacity of 23.9 J/(K·mol of atoms). The lowest gap in the spectrum runs from 151 to 202 cm⁻¹.", "The remaining notes are on the crystal's structure and ground state.", "The crystal lies 112 meV per atom above another structure of this formula, a measured one (COD 4322569) in space group P2_1/c."]}, "run_times": {"this_property": ["Our DFT code, r²SCAN+rVV10 single point (8 atoms, 392 k-points): 28 s on 4 vCPUs (Intel Xeon).", "Our DFT code, r²SCAN+rVV10 single point, 28 runs: from 20 s (8 atoms, 392 k-points) to 96 s (16 atoms, 196 k-points) on 16 vCPUs, summing to 29 min.", "Our DFT code, r²SCAN DFPT permittivity and Born charges with their ground state (8 atoms, 121 k-points, further k-points of its own for the field's response): 25 s on 16 vCPUs (Intel Xeon).", "phonopy, phonon spectrum and thermal properties from given force constants (8 atoms): 2 s on 4 vCPUs (AMD EPYC).", "phonopy, phonon density of states from given force constants (8 atoms): 2 s on 4 vCPUs (AMD EPYC).", "phonopy, phonon dispersion from given force constants (8 atoms): 2 s on 4 vCPUs (AMD EPYC).", "Together these used 7.8 vCPU-hours."]}}